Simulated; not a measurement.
{"formula": "CsSnSe3", "space_group": "P-1", "property": "point defect", "of": {"defect": "Se vacancy", "site": ["Se", "2i", 0.1851, 0.6228, 0.6148]}, "method": {"name": "HSE06 supercell at one k-point, with the atoms held where r²SCAN+rVV10 left them after a search in PBEsol, and corrected for its size", "program": "VASP 6.6.1, with our DFT code for the band gap and the permittivities, and pydefect 0.10.1 for the correction", "known_error": "Seven anion vacancies' levels were 0.5 eV from measured ones on average."}, "notes": ["Charges from +2 to −2 were calculated, in a supercell of 50 atoms whose images lie 12.0 Å apart. There, at one mean-value k-point, away from Γ, VASP relaxed 18 defect structures with PBEsol, and then, with r²SCAN+rVV10, the best at each charge that the defect held. A relaxation stops, often at its first step in the second functional, once it is predicted to gain under 4 meV more in the first or 8 meV in the second, and that gain is counted. One that runs out of steps may have up to 50 meV left. The size correction (after Kumagai and Oba) uses a static permittivity of 6.0 to 12.9 by axis. Of three sites it is on the one that is lowest at a charge of 0, by 0.14 and 0.22 eV in PBEsol. Its other charges were started only there, and on another site its levels may differ.", "VASP then ran HSE06 on four of the defect's structures and on the perfect cell, with the atoms held. Those are the states that were stable in r²SCAN or might become so, and the hybrid hasn't tested any other charge. The valence-band top is the perfect cell's highest level, moved by r²SCAN's step from its k-point to the true top, and the gap of 1.9 eV is HSE06's by our DFT code. These values leave out spin–orbit coupling, which hardly changes the ground state's gap.", "Only the nearest neighbours are listed, so longer bonds may be left out.", "The remaining notes are on the crystal's structure and ground state.", "The gap in r²SCAN+rVV10 is typically 20 to 30% too narrow, by our tests."], "caution": "Some of these results are doubtful; see the notes after them.", "values": {"host_band_gap_eV": 1.89}, "structure": {"cell": {"a": 7.13, "b": 7.112, "c": 8.08, "alpha": 93.55, "beta": 115.83, "gamma": 109.27}, "sites": [["Cs", "2i", 0.231, 0.1892, 0.3693], ["Sn", "2i", 0.2236, 0.5143, 0.9271], ["Se", "2i", 0.1851, 0.6228, 0.6148], ["Se", "2i", 0.228, 0.6986, 0.2115], ["Se", "2i", 0.3358, 0.2091, 0.9476]], "relaxed_in": "r²SCAN+rVV10", "starting_structure": "a calculated one from the Materials Project"}, "ground_state": {"method": "r²SCAN+rVV10", "program": "our DFT code", "energy_above_hull_meV_per_atom": 0, "magnetic_order": "none"}, "notes_on_the_results": {"notes": ["From another starting structure this defect rearranged the whole cell, so a lower form exists, its energies are upper limits, and its levels may be wrong.", "As the Fermi level rises through the gap, the defect's charge seems to go from +2 to 0, then −1, then −2. (+2/0) isn't settled: at a charge of +1, its electron might trap itself in so polar a crystal, and no distortion that would trap it was calculated. Whatever that state's energy, the charges +2 and 0 cross 0.79 eV above the valence-band top and 1.10 eV below the conduction-band bottom. The charge of 0 may not be stable at all, since the state at a charge of +1 may lie lower. (0/−1) isn't settled, and came out 1.56 eV above the valence-band top and 0.33 eV below the conduction-band bottom. (−1/−2) isn't settled, and came out 1.58 eV above the valence-band top and 0.31 eV below the conduction-band bottom.", "Counting from the valence-band top, the study from r²SCAN+rVV10's energies, in the same gap, has (+2/0) unsettled at 0.69 eV; (0/−1) at 1.58 eV; (−1/−2) at 1.67 eV.", "At a charge of 0, its nearest Se (at first 2.40 Å away) moves about 0.4 Å inwards, and its nearest Sn (at first 2.61 Å away) moves about 0.35 Å inwards, and one Se and one Sn have formed a bond of 2.81 Å. At a charge of −1, with one unpaired electron and 61% of the atoms' spin on one Sn and two Se, its nearest Se (at first 2.40 Å away) moves about 0.3 Å inwards, and its nearest Sn (at first 2.61 Å away) moves about 0.45 Å inwards, and one Se and one Sn have formed a bond of 3.10 Å. At a charge of −2, its nearest Se (at first 2.40 Å away) moves about 0.05 Å outwards, and its nearest Sn (at first 2.61 Å away) moves about 0.55 Å inwards. At a charge of +2, one Se atom nearby moves 1.7 Å, to lie between two empty sites, and then has 1 Se at 2.43 Å and 1 Sn at 2.57 Å.", "The remark that a lower form exists rests on a run at a charge of +4, beyond the charges that were calculated here. So a further charge may be stable, but that doesn't show a lower form at any of these."]}, "run_times": {"this_property": ["Our DFT code, r²SCAN single point, 2 runs (10 atoms): 12 s (36 k-points) and 38 s (144 k-points) on 4 vCPUs (Intel Xeon 6975P-C).", "Our DFT code, r²SCAN single point with band energies, 4 runs (10 atoms): from 12 s (36 k-points, bands at 15 k-points) to 54 s (36 k-points, bands at 146 k-points) on 4 vCPUs (Intel Xeon), summing to 2.1 min.", "Our DFT code, HSE06 single point with band energies (10 atoms, 48 k-points, bands at 1 k-point): 1.9 min on 32 vCPUs (AMD EPYC).", "Our DFT code, r²SCAN DFPT Γ-point phonons, permittivity and Born charges with their ground state (10 atoms, 48 k-points, further k-points of its own for the field's response): 4.0 min on 4 vCPUs (AMD EPYC 9R45).", "pydefect, finite-size charge corrections, 19 runs: 2 to 3 s each on 4 vCPUs, summing to 42 s.", "Its runs, timed or not, include those on the perfect crystal, and the semilocal search for the defect's structures."]}}